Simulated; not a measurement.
{"formula": "NaBa3NpO6", "space_group": "R-3c", "property": "Bader charges", "method": {"name": "r²SCAN+U (U = 1 eV on Np), with Bader's analysis of the density", "program": "our DFT code", "known_error": "In our tests on over 100 crystals, our DFT code's and VASP's mean charges of an element differed by 0.01 e in the median, and by about 0.3 e at most, in perchlorates, where our DFT code's match a calculation with all the electrons."}, "notes": ["A Bader charge is not an oxidation state: in a salt it's usually smaller, and in an alloy it also counts how the atoms share the space.", "Our own script averages the atoms' charges, and gives any maximum of the density on a bond between two like atoms of a non-metal or metalloid to those atoms.", "The values leave out spin–orbit coupling.", "The remaining notes are on the crystal's structure and ground state.", "The ground state's moments on neptunium are the spins alone, without the orbital moments that spin–orbit coupling brings. The real moments on neptunium, and their order, may be quite different, or they may vanish.", "With spin–orbit coupling a gap in r²SCAN+U is usually too narrow, so it needn't be nearer the real one than the gap without.", "r²SCAN+U can choose the wrong magnetic order, or give one to a crystal that really has none."], "caution": "The crystal's structure or ground state is in some doubt; see the notes after the results.", "values": {"mean_charges_e": {"Na": 0.86, "Ba": 1.55, "Np": 2.56, "O": -1.34}, "mean_basin_volumes_Å3": {"Na": 8.9, "Ba": 24.9, "Np": 14.5, "O": 16.4}}, "structure": {"cell": {"a": 10.553, "c": 12.201}, "sites": [["Na", "6a", 0, 0, 0.25], ["Ba", "18e", 0.3472, 0, 0.25], ["Np", "6b", 0, 0, 0], ["O", "36f", 0.0254, 0.1774, 0.3971]], "relaxed_in": "r²SCAN+U (U = 1 eV on Np)", "starting_structure": "a guess, made by putting other elements into another crystal's structure, and relaxing or resizing it with learned potentials"}, "ground_state": {"method": "r²SCAN+U", "program": "our DFT code", "energy_above_hull_meV_per_atom": 0, "magnetic_order": "ferromagnetic", "kind_of_order_is_decided_in_this_method": false}, "notes_on_the_results": {"notes": ["The remaining notes are on the crystal's structure and ground state.", "The magnetic order is undecided, since the lowest states are too close to rank with confidence.", "The gap depends on the order: in r²SCAN+U and on the same k-points, another state, with opposed spins and no net moment, has a gap that is 0.18 eV wider."]}, "run_times": {"this_property": ["Our DFT code, r²SCAN+U single point with Bader charges (22 atoms, 108 k-points, spin-polarised): 15 s on 16 vCPUs (AMD EPYC)."]}}